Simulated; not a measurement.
{"step": "SiH3N(CH3)2* → SiH2N(CH3)2* + H*", "covered_by": "PF3*, 2 in the cell, or 1.8 a nm²", "face": "CoSi₂(111)", "about": "Part of a network of reactions for the thermal atomic layer deposition of CoSi2 on itself. The slab was cut from the crystal at rev-vdW-DF2's lattice (a = 5.349 Å), and is 10.7 Å thick, with its lowest 50% of atoms held and Si outermost. In rev-vdW-DF2 it had the lowest surface energy of 18 endings of 9 low-index faces that aren't polar, each in its smallest cell, at chemical potentials midway between those of the film's equilibria with its two neighbouring solids. In rev-vdW-DF2's tests of this slab with Cl, CO and an adatom, a finer k-mesh than the energies' moved an energy of adsorption by up to 0.02 eV (1.6%), a wider cell (where the site was the same) by 0.01 eV (1.2%), and more held layers by 0.09 eV (7.5%), where the percentages are of those energies' mean size.", "method": "Plane-wave PAW DFT in our DFT code. rev-vdW-DF2 made the structures and vibrations, from starts that learned potentials proposed, and r²SCAN+rVV10, optB88-vdW and RPBE are single points on those structures. optB88-vdW is close kin to rev-vdW-DF2, so their agreement shows little. RPBE has no dispersion, so it binds large fragments too weakly, to the slab and to each other. A star marks what is adsorbed. Energies are electronic, with no zero-point energy unless they say so. PET-MAD ran with D3 dispersion. The slab is Co36Si72, with its lowest 54 atoms held, in a cell of 1.12 nm² by 27.5 Å, with a dipole correction. Its k-mesh is 2×2 shifted for structures and 3×3 shifted for energies, which are extrapolated from a Gaussian smearing of 0.2 eV. Each energy had a search for lower electronic states. rev-vdW-DF2's also tested for a magnet, and the other methods have spin only where it found one. In a bond or a structure the slab's atoms are marked (s) and the layer's (l), and z is from the slab's highest atom under the layer alone. Atoms count as bonded within 1.22 times the sum of their covalent radii plus 0.1 Å, and hollows of different stacking aren't told apart. Wavenumbers are with the slab held still, so by the reduced mass the stretch of a bond to one of its atoms is too low, by up to about half where that atom is much the lighter. The layer is held still too, so the stretch of a heavy atom's bond to one of its light atoms can be several times too low. The layer's copies are spectators, and whatever the equation names is added to them. Every structure has that same count, which stay whole on the slab but are arranged anew, and its energy is taken against the layer alone, as its own search arranged it, which needn't be the lowest way. What is added can squeeze the spectators into the rest of a small cell, which can cost more than on a wide face at this coverage. Only a metal atom that is added, bare or in a complex, may bond to spectators, and not if one of its ligands is their like. Any other bond to one counts as another species, and so as another step. Whether such a layer would form, or last at a process's temperature, isn't tested here. Each reactant and product is at its lowest found, in a cell of its own with the whole layer. But SiH3N(CH3)2* was sought by landing the free molecule, so a lower form may lie behind a barrier. A path may pass through such a form, and the values still count from the given one.", "the_layer_alone_in_rev-vdW-DF2": {"copies_by_their_bonds": {"P to 1 Co": 2}}, "search": "The learned potential PET-MAD began 18 scans and 40 guesses with the bonds half made, tried tops in 112 further arrangements of the spectators, and refined the lowest. A further search put DFT's top on the clean face among the spectators. DFT tried only the lowest few paths, and a lower one may exist. Moves between sites, of the spectators too, are taken to be faster than the step.", "known_errors": ["Against 15 barriers of small molecules on Ru, Rh, Ir and NiAl, derived from measurements (three are those of functionals that match molecular beams, one of them RPBE), the mean absolute error was 0.41 eV (46% of the mean size) in rev-vdW-DF2, 0.50 (55%) in r²SCAN+rVV10, 0.35 (39%) in optB88-vdW and 0.16 (18%) in RPBE. On average rev-vdW-DF2 put the 7 from the gas 0.56 eV (77%) too low, the 5 splittings on the surface 0.29 eV (31%) too low and the 3 recombinations 0.28 eV (22%) too high. In rev-vdW-DF2, 29 differences between them of over 0.2 eV (0.87 on average) were 58% off, and 86% had the right sign. So rev-vdW-DF2 missed our pass mark (0.2 eV and 25%, with differences under 50% off and 85% right in sign). RPBE met it. Trends between faces are barely tested. No measured case had a halogen, a precursor or a large ligand, or was on Mo or a silicide.", "That check is of clean faces. Among spectators only two values were checked, water's binding among O on Ru and CO's barrier to burning among O on Rh (with 0.44 of a layer, against the measured 0.5), and the mean absolute error was 0.18 eV (20% of the mean size) in rev-vdW-DF2, 0.33 (37%) in r²SCAN+rVV10, 0.18 (21%) in optB88-vdW and 0.27 (30%) in RPBE. These are too few for a pass.", "A lower arrangement may exist. A fragment that is no step's reactant has seldom had such a start.", "Of 161 random states and tops on covered faces, a search twice as long from another seed found one lower by over 0.1 eV for 29 (18%), by 1.12 eV at most, and only a higher one for 25. It found one for 1 of the 2 that had none.", "In 14 random cases with no spin in the narrower cells, VASP's r²SCAN+rVV10 gave the saddles' heights over their two ends within 0.008 eV of this program's on average (1.0% of their mean size), and 0.04 eV at worst."], "outcome": "The top is a saddle that was converged on DFT's forces, with a negative curvature along its mode. DFT relaxations from its two sides gave the structures before and after it. Those could stop at 0.05 eV/Å, so either may be a shelf and no true minimum.", "top_above_the_reactants_eV": {"covered": {"rev-vdW-DF2": 0.46, "r²SCAN+rVV10": 0.36, "optB88-vdW": 0.56, "RPBE": 0.5, "range": "0.20 eV, 43% of their mean size (0.20 eV without RPBE)"}, "clean": {"rev-vdW-DF2": 0.42, "r²SCAN+rVV10": 0.33, "optB88-vdW": 0.49, "RPBE": 0.5}}, "top_above_the_free_molecule_eV": {"covered": {"rev-vdW-DF2": -0.42, "r²SCAN+rVV10": -0.57, "optB88-vdW": -0.41, "RPBE": 0.79, "range": "1.36 eV, 248% of their mean size (0.16 eV without RPBE)", "signs": "differ, but only by RPBE's"}, "clean": {"rev-vdW-DF2": -0.58, "r²SCAN+rVV10": -0.82, "optB88-vdW": -0.54, "RPBE": 0.57}}, "rise_of_the_top_from_the_clean_face_eV": {"rev-vdW-DF2": 0.16, "r²SCAN+rVV10": 0.25, "optB88-vdW": 0.13, "RPBE": 0.22, "range": "0.12 eV, 63% of their mean size (0.12 eV without RPBE)", "signs": "agree"}, "rates": {"about": "By transition-state theory, at kT/h over the highest in free energy of the top and the two sides, with no tunnelling, diffusion or count of equivalent paths. Where two fragments meet, a constant is per site, and is to be multiplied by both coverages. The adsorbate's atoms vibrate harmonically on a rigid slab, with imaginary modes and those under 50 cm⁻¹ raised to that, which understates the entropy of what is loosely bound. They leave out the layer's own vibrations and the entropy of its arrangements. The products apart have no energy here, so no rise to them is counted.", "°C": [200, 300, 400], "forward": {"rev-vdW-DF2_zero_point_change_to_the_top_eV": -0.06, "rev-vdW-DF2_prefactor_over_the_top_at_300_°C_per_s": "2.9e+12", "log10_rate_constant_per_s": {"rev-vdW-DF2": [8.2, 9.0, 9.5], "r²SCAN+rVV10": [9.3, 9.9, 10.3], "optB88-vdW": [7.2, 8.1, 8.8], "RPBE": [7.8, 8.6, 9.2], "range": [2.1, 1.8, 1.5], "range_without_RPBE": [2.1, 1.8, 1.5]}}, "from_the_gas": {"about": "Of an ideal gas that is trapped at every collision, and then either leaves or takes this step, on 15 sites a nm². It assumes a free way to where the path begins, which may be a ready hole in the layer, so the real chance may be orders of magnitude lower.", "collisions_per_site_and_s_at_10_Pa": [9300.0, 8500.0, 7800.0], "log10_chance_per_collision_if_the_way_in_is_free": {"rev-vdW-DF2": [-1.6, -2.2, -2.6], "r²SCAN+rVV10": [-0.3, -0.9, -1.5], "optB88-vdW": [-1.6, -2.2, -2.6], "RPBE": [-14.4, -12.8, -11.6], "range": [14.1, 11.9, 10.1], "range_without_RPBE": [1.3, 1.3, 1.1]}}}, "in_rev-vdW-DF2": {"apart": {"SiH3N(CH3)2*": "N to 1 Si", "H*": "H to 1 Co and 1 Si"}, "along_the_path": {"before": {"eV_against_the_top_on_the_structures_mesh": -0.45, "parting_Si10–H11_Å": 1.48, "bonded": "N to 1 Si"}, "top": {"eV_against_the_top_on_the_structures_mesh": 0.0, "parting_Si10–H11_Å": 1.58, "bonded": "N to 1 Si; Si to 1 Si; H to 1 Si"}, "after": {"eV_against_the_top_on_the_structures_mesh": -1.21, "parting_Si10–H11_Å": 2.32, "bonded": "N to 1 Si; Si to 1 Co and 2 Si; H to 1 Si"}}, "at_the_top": {"bonds_to_the_slab_Å": {"N5–Si(s)": [2.01], "Si10–Si(s)": [2.78], "H11–Si(s)": [1.81]}, "own_bonds_Å": {"C1–N5": 1.5, "N5–C6": 1.5, "N5–Si10": 1.89, "Si10–H11": 1.58, "Si10–H12": 1.51, "Si10–H13": 1.48}, "bader_charge_e": -0.2, "bader_charges_e": {"C1": 0.26, "N5": -1.48, "C6": 0.25, "Si10": 2.5}, "work_function_eV": {"the_layer_alone": 5.28, "with_it": 4.46}, "wavenumbers_cm-1": "311i 77 88 109 163 195 228 240 263 301 344 446 490 523 671 755 834 937 978 1068 1081 1142 1162 1192 1380 1406 1416 1425 1437 1442 1524 2046 2172 2920 2965 2999 3019 3041 3085", "to_the_nearest_spectators_Å": ["H4–F(l) 2.16", "H3–F(l) 2.85"], "structure_Å": "C1 0.00 0.00 2.81; H2 0.20 0.02 3.89; H3 -0.32 1.00 2.48; H4 -0.80 -0.71 2.59; N5 1.23 -0.41 2.06; C6 1.81 -1.63 2.71; H7 1.07 -2.44 2.68; H8 2.08 -1.41 3.75; H9 2.71 -1.95 2.16; Si10 2.56 0.93 2.24; H11 2.55 2.42 1.74; H12 2.09 1.34 3.61; H13 3.95 0.44 2.41; Si(s) 0.89 -0.75 0.12; Si(s) 2.73 2.47 -0.06; F(l) -1.85 -2.60 2.70; F(l) -2.90 2.21 2.60"}}, "notes": ["On the clean face, the saddle's mode hardly changes the reacting Si–H distance, so it's mainly another motion, such as a turn, a slide or an approach to the slab.", "In RPBE the reactant lies above the free molecule at this structure, so barriers and rates from that state mean little there."], "doubts": ["The barrier to getting through the layer from the gas has no estimate here, and may be what limits this step."], "run_times": ["a search for a fragment's layers with the learned potential PET-MAD (144 atoms): 6,274 s on 16 vCPUs (AMD EPYC).", "anneals by molecular dynamics, and relaxations with a learned potential, and not DFT (116 atoms): 152 s on one shared H100.", "relaxations with a learned potential, and not DFT (116 atoms): 1 s on one shared H100.", "rev-vdW-DF2 relaxation of a slab in our DFT code, 3 runs (116 atoms): 50 to 92 s each on 16 vCPUs (AMD EPYC).", "rev-vdW-DF2 single point on a slab in our DFT code, with a search for lower electronic states, 3 runs (116 to 129 atoms): 21 to 637 s each on 16 vCPUs (AMD EPYC, Intel Xeon).", "a search for a fragment's poses with the learned potential PET-MAD (121 atoms): 1,353 s on 16 vCPUs (AMD EPYC).", "a search for a step's saddles with the learned potential PET-MAD, 3 runs (121 to 129 atoms): 968 to 2,439 s each on 16 vCPUs (AMD EPYC, Intel Xeon).", "a search for a fragment's poses among spectators with the learned potential PET-MAD (129 atoms): 526 s on 16 vCPUs (AMD EPYC).", "rev-vdW-DF2 search for a saddle and its ends in our DFT code, with the learned potential PET-MAD choosing the steps (129 atoms): 1,551 s on 16 vCPUs (AMD EPYC).", "r²SCAN+rVV10 single point on a slab in our DFT code, with a search for lower electronic states, 2 runs (116 to 129 atoms): 209 to 210 s each on 16 vCPUs (AMD EPYC).", "optB88-vdW single point on a slab in our DFT code, with a search for lower electronic states, 2 runs (116 to 129 atoms): 59 to 100 s each on 16 vCPUs (AMD EPYC).", "RPBE single point on a slab in our DFT code, with a search for lower electronic states, 2 runs (116 to 129 atoms): 40 to 58 s each on 16 vCPUs (AMD EPYC).", "rev-vdW-DF2 force constants of an adsorbate by finite differences in our DFT code, 3 runs (129 atoms): 589 to 874 s each on 16 vCPUs (AMD EPYC, Intel Xeon)."]}